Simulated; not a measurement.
{"formula": "Tl2PbNiO6", "space_group": "C2", "property": "altermagnetism and spin splitting", "method": {"name": "r²SCAN+U (U = 2.4 eV on Ni)", "program": "dft", "known_error": "Its classing of a given order agreed with a second analysis for all 137 antiferromagnets in our tests, so it is as sure as the calculated order and structure."}, "notes": ["The values leave out spin–orbit coupling.", "The remaining notes are on the crystal's structure and ground state.", "r²SCAN+U can choose the wrong magnetic order, or give one to a crystal that really has none."], "caution": "The crystal's structure or ground state is in some doubt; see the notes after the results.", "structure": {"cell": {"a": 9.855, "b": 5.673, "c": 5.434, "beta": 121.95}, "sites": [["Tl", "4c", 0.2494, 0, 0.7178], ["Pb", "2a", 0, 0.9768, 0], ["Ni", "2b", 0, 0.4764, 0.5], ["O", "4c", 0.0819, 0.2366, 0.3355], ["O", "4c", 0.0827, 0.7242, 0.3495], ["O", "4c", 0.2515, 0.9345, 0.1028]], "relaxed_in": "r²SCAN+U (U = 2.4 eV on Ni)", "starting_structure": "a calculated one from the Alexandria database"}, "values": {"is_altermagnet": false, "largest_spin_moment_within_a_sphere_μB": 1.67}, "ground_state": {"method": "r²SCAN+U", "program": "dft", "energy_above_hull_meV_per_atom": 60, "magnetic_order": "antiferromagnetic"}, "notes_on_the_results": {"notes": ["In the calculated order, spins are opposed in all of the Ni–Ni pairs at 5.43 Å and in 2/3 at 5.68 Å. The real crystal's pattern can be another.", "It isn't an altermagnet, since a translation takes one spin's atoms to the other's, which makes the two spins' bands the same at every k-point. None of the orders that were searched is one.", "The remaining notes are on the crystal's structure and ground state.", "The crystal comes out as a metal with its U, which suits insulators: a U favours moments, and an order of charges or orbitals that would open a gap can be missed."]}}